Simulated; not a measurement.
{"formula": "CaNiGa4", "space_group": "Cmcm", "property": "surface energy and work function", "of": {"face": "(0 1 0)", "terminations": ["Ga, with Ca at 0.77 Å beneath it as cut", "2 Ga, with Ga at 1.10 Å beneath it as cut"]}, "method": {"name": "r²SCAN on a slab", "program": "dft", "known_error": "In our r²SCAN tests, work functions were 0.2 eV too low on average and up to 0.7 (37 faces of 16 crystals), and five elements' mean surface energies within 21% of measurement; compounds' are untested."}, "notes": ["The surface stress is rough: in our test on one face of a metal, it went from 0.8 to 1.9 N/m with the mesh and the thickness.", "The cut breaks 22.4 Ca–Ga (2.97 to 3.21 Å) and 22.4 Ga–Ga (2.84 to 2.90 Å) bonds per nm², for the two new faces together.", "The slab's two sides differ, so its energy and stress are their means, and any pair of numbers is in the order of the terminations.", "The slab is bare and stoichiometric. A learned potential (PET-OMat) chose its cut and starting positions, from which r²SCAN relaxed it, with its middle held. A reconstruction may have been missed, and no other thickness was tried."], "structure": {"cell": {"a": 4.073, "b": 15.355, "c": 6.578}, "sites": [["Ca", "4c", 0, 0.3785, 0.25], ["Ni", "4c", 0, 0.7234, 0.25], ["Ga", "4a", 0, 0, 0], ["Ga", "4c", 0, 0.5716, 0.25], ["Ga", "8f", 0, 0.1876, 0.0526]], "relaxed_in": "r²SCAN", "starting_structure": "a calculated one from the Open Quantum Materials Database", "slab": {"atoms": 24, "thickness_A": 15.4, "surface_cell": {"a": 4.07, "b": 6.58, "gamma": 90.0}}}, "values": {"mean_surface_energy_J_per_m2": 1.04, "work_function_eV": [3.94, 4.16], "mean_tensile_surface_stress_averaged_over_directions_N_per_m": -0.1, "outer_atoms_move_out_from_slab_middle_A": [{"Ga": -0.02}, {"Ga": -0.32}]}, "ground_state": {"method": "r²SCAN", "program": "dft", "energy_above_hull_meV_per_atom": 42, "magnetic_order": "none"}, "notes_on_the_results": {"notes": ["Another cut of this face gives 1.02 J/m²."]}, "run_times": {"this_property": ["The learned potential PET-OMat, first guess at the structure, which DFT may not use (12 atoms): 8 s on 4 vCPUs (Intel Xeon).", "The learned potential PET-OMat, screening and relaxations of candidate slabs, 3 runs (at most 112 atoms): from 36 s (1 face) to 4.0 min (14 faces) on 16 vCPUs, summing to 5.3 min.", "r²SCAN relaxation in a fixed cell, 3 runs (cell with vacuum): from 78 s (48 atoms, 30 k-points, 9 steps) to 2.0 min (72 atoms, 18 k-points, 4 steps) on 16 vCPUs, summing to 4.8 min.", "r²SCAN relaxation in a fixed cell (24 atoms, 54 k-points, cell with vacuum, 5 steps): 5 s on one H100 GPU.", "r²SCAN single point, 2 runs (cell with vacuum): 1.9 min (72 atoms, 36 k-points) and 2.1 min (60 atoms, 42 k-points) on 16 vCPUs (Intel Xeon).", "r²SCAN single point, 6 runs: from 98 s (12 atoms, 1,134 k-points) to 7.5 min (12 atoms, 1,152 k-points) on 4 vCPUs, summing to 21 min.", "Together these used 5.2 vCPU-hours and 5 s of an H100.", "These runs were for 4 cuts of its faces together."]}}